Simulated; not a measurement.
{"formula": "NaYIn2Br6", "space_group": "R3", "property": "orbital make-up of the electronic states", "method": {"name": "r²SCAN+rVV10, with Löwdin's projections of the states", "program": "our DFT code", "known_error": "In our tests on 61 crystals, our DFT code and VASP agreed within 0.05 eV on a centre and 1 point on a share nine times in ten, but another choice of orbitals often changes a share by 10 to 60% of itself, and typically moves a centre by 0.1 eV, or by 0.3 for an early metal's d and 0.7 for a metal's p."}, "notes": ["Our DFT code projects the states on free atoms' orbitals, made orthogonal by Löwdin's method, and our own script averages over energy, so counts and shares are approximate.", "A shell's centre is the mean energy of the middle 80% of its filled states, over all its element's atoms, and its marks are the means around their 10% and 90% points. Its count includes its share of the bonds, so a formally empty shell has one too.", "Energies are from the valence-band top, and states are counted down to −17 eV. A shell may have gaps between its marks, so its centre is a mean and needn't be a level. Weight in a distant band can pull a mark far out, and the centre too.", "The shares of the highest filled and the lowest empty state are means over any states that are degenerate with them. Those within 0.3 eV can differ, since a flatter band nearby can outweigh that state.", "The rest of the states lies in shells that aren't named, such as most elements' outer s, or in no orbital, as between the atoms. Most metals' empty p shells aren't projected on, so their neighbours' counts and shares take in part of that weight.", "The d shell of Y is wide enough to take in part of the neighbours' states, so its weight in the filled states can be too high.", "These states are calculated without spin–orbit coupling, which would split Br 4p and In 5p.", "The remaining notes are on the crystal's structure and ground state.", "The gap of a halide in r²SCAN+rVV10 is typically 25 to 35% too narrow, by our tests."], "structure": {"cell": {"a": 7.841, "c": 18.693}, "sites": [["Na", "3a", 0, 0, 0], ["Y", "3a", 0, 0, 0.4955], ["In", "3a", 0, 0, 0.2714], ["In", "3a", 0, 0, 0.7775], ["Br", "9b", -0.0003, 0.4178, 0.2401], ["Br", "9b", 0.0881, 0.7305, 0.071]], "relaxed_in": "r²SCAN+rVV10", "starting_structure": "a calculated one from the Alexandria database"}, "values": {"filled_shells": {"Y 4d": {"electrons_per_atom": 1.7, "centre_eV": null, "lower_mark_eV": null, "upper_mark_eV": -1.5}, "In 5s": {"electrons_per_atom": 2.0, "centre_eV": -2.01, "lower_mark_eV": -4.0, "upper_mark_eV": -0.1}, "In 5p": {"electrons_per_atom": 0.8, "centre_eV": null, "lower_mark_eV": null, "upper_mark_eV": -1.4}, "Br 4p": {"electrons_per_atom": 5.4, "centre_eV": -2.08, "lower_mark_eV": -3.4, "upper_mark_eV": -1.0}}, "shares_within_0.3_eV_of_the_valence_band_top_percent": {"Br 4p": 51, "In 5s": 44, "Y 4d": 2, "In 5p": 1, "the rest": 1}, "shares_within_0.3_eV_of_the_conduction_band_bottom_percent": {"In 5p": 47, "Y 4d": 39, "Br 4p": 6, "the rest": 8}, "shares_of_the_highest_filled_state_percent": {"Br 4p": 55, "In 5s": 43, "In 5p": 1, "the rest": 1}, "shares_of_the_lowest_empty_state_percent": {"In 5p": 56, "Y 4d": 30, "Br 4p": 7, "In 5s": 1, "the rest": 6}}, "ground_state": {"method": "r²SCAN+rVV10", "program": "our DFT code", "energy_above_hull_meV_per_atom": 32, "magnetic_order": "none"}, "notes_on_the_results": {"notes": ["Part of Y 4d lies far down, among the s bands, which pull its lower mark down to −13.6 eV, and can pull its centre too, which comes out at −3.68 eV, so neither is given as a value.", "Part of In 5p lies far down, among the s bands, which pull its lower mark down to −14.2 eV, and can pull its centre too, which comes out at −3.88 eV, so neither is given as a value."]}, "run_times": {"this_property": ["Our DFT code, r²SCAN+rVV10 single point with density of states (10 atoms, 4×4×4 k-mesh, 9×9×9 k-mesh for the density of states): 41 s on 16 vCPUs (Intel Xeon)."]}}